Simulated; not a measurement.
{"formula": "ScAg7", "space_group": "Fm-3m", "property": "orbital make-up of the electronic states", "method": {"name": "r²SCAN, with Löwdin's projections of the states", "program": "our DFT code", "known_error": "In our tests on 61 crystals, our DFT code and VASP agreed within 0.05 eV on a centre and 1 point on a share nine times in ten, but another choice of orbitals often changes a share by 10 to 60% of itself, and typically moves a centre by 0.1 eV, or by 0.3 for an early metal's d and 0.7 for a metal's p."}, "notes": ["Our DFT code projects the states on free atoms' orbitals, made orthogonal by Löwdin's method, and our own script averages over energy, so counts and shares are approximate.", "A shell's centre is the mean energy of the middle 80% of its filled states, over all its element's atoms, and its marks are the means around their 10% and 90% points. Its count includes its share of the bonds, so a formally empty shell has one too.", "Energies are from the Fermi level, and states are counted down to −12 eV, or −17 for Sc 3d. A shell may have gaps between its marks, so its centre is a mean and needn't be a level. Weight in a distant band can pull a mark far out, and the centre too.", "Densities of states are of both spins, and are converged to about 5%, except beside narrow peaks and in dips. Those at the Fermi level are averaged over about 0.1 eV, so beside a steep edge they take in its tail.", "The d shell of Sc is wide enough to take in part of the neighbours' states, so its weight in the filled states and at the Fermi level can be too high."], "caution": "Some of these results are doubtful; see the notes after them.", "structure": {"cell": {"a": 8.289}, "sites": [["Sc", "4a", 0, 0, 0], ["Ag", "4b", 0.5, 0.5, 0.5], ["Ag", "24d", 0, 0.25, 0.25]], "relaxed_in": "r²SCAN", "starting_structure": "a calculated one from the Alexandria database"}, "values": {"filled_shells": {"Sc 3d": {"electrons_per_atom": 1.8, "centre_eV": -2.43, "lower_mark_eV": -6.0, "upper_mark_eV": -0.2}, "Ag 4d": {"electrons_per_atom": 9.8, "centre_eV": -4.91, "lower_mark_eV": -6.2, "upper_mark_eV": -3.6}}, "states_at_the_fermi_level_per_eV_per_atom": 0.29, "mean_states_per_eV_per_atom_in_ranges_from_the_fermi_level": {"−1.5 to 0 eV": 0.34, "−0.3 to 0 eV": 0.48, "0 to 0.3 eV": 0.22, "0 to 1.5 eV": 0.69}, "shares_at_the_fermi_level_percent": {"Sc 3d": 36, "Ag 4d": 12, "the rest": 52}, "states_at_the_fermi_level_per_eV_per_atom_of_its_element": {"Sc 3d": 0.85, "Ag 4d": 0.039}}, "ground_state": {"method": "r²SCAN", "program": "our DFT code", "energy_above_hull_meV_per_atom": 107, "magnetic_order": "none"}, "notes_on_the_results": {"notes": ["Within 1.5 eV of the Fermi level the density of states, per eV and atom and averaged over about 0.1 eV, is highest (1.79) at +0.70 eV. It stays above half of that from +0.53 to +0.93 eV. Within 1.5 eV of the Fermi level it is lowest (0.10) at the upper end of that range.", "The rest of the states lies in shells that aren't named, such as most elements' outer s, or in no orbital, as between the atoms. At the Fermi level it is so large that the named shells are a poor description. Most metals' empty p shells aren't projected on, so their neighbours' counts and shares take in part of that weight."]}, "run_times": {"this_property": ["Our DFT code, r²SCAN single point with density of states (8 atoms, 8×8×8 k-mesh, 14×14×14 k-mesh for the density of states): 35 s on 4 vCPUs (Intel Xeon)."]}}